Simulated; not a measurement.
{"material": "amorphous SiO₂/largely crystalline HfO₂ with an oxide layer of Ba, at 10.9×10¹⁴ cations/cm²", "family": "thinner and thicker dipole layers between amorphous silica and largely crystalline hafnia", "design": {"dopant": "Ba", "codopant": null, "share": 50, "cations": 12}, "added_cations_1e14_per_cm2": {"Ba": 10.88}, "method": "Learned potentials made this structure. NEP89 quenched the two films, and PET-MAD relaxed them, and then, with every mass set to 25 u, melted the middle of the stack at 5000 K, held it at 3200 K for 4.5 ps, cooled it to 1400 K in 9 ps and then to 100 K, and relaxed it. r²SCAN at 500 eV (PAW, Γ point, dipole correction) then relaxed it for up to 12 steps, towards 0.12 eV/Å. Atoms tagged 0 stayed where the potentials put them, and those tagged 2 moved as one body. The undoped stacks' and crystalline oxides' values were calculated beforehand in the DFT code, with the same PAW files. A threshold shift is the vacuum step of a blank, which is the same stack with a layer of HfO₂, less this stack's. The blank's layer has as many cations as this one. What HSE06 adds to the blank is taken from a blank with eight. No cell was tested for whether bonds still join the silica to the hafnia.", "check_against_measurements": "At this dose the method failed its check. With La, Al and Y, mean shifts from the blank were 0.37 V off, where predicting no shift gives 0.29, though the three came out in the measured order. From the stack with no layer, which wasn't the check's zero, they were 0.20 V off. The measured values were interpolated or scaled from other doses, and the other elements and quantities are unchecked at this one. No measured shift was compared for Ba.", "limits": "There is no silicon channel, gate metal or fixed charge, and the layer was put at the interface by hand. The potentials have no explicit long-range electrostatics. PET-MAD's energies favour large dipoles more than r²SCAN's do, so it probably exaggerates differences between layers. The slab's free faces can set its gap. The melt's height is fixed by an assumed volume for each oxide, which the added thickness mostly repeats.", "note": "This is one small glass. Its step scatters from glass to glass by 0.6 to 1.2 V, depending on the layer, so only the mean of many is a prediction. A state's shares are as the DFT code divides it among the atoms, and another division would give other shares.", "zero_of_the_shifts": "The blank only adds HfO₂ to HfO₂, which should shift nothing, yet its vacuum step lies 0.41 ± 0.05 V from that of the stack with no layer, for an unknown cause. So the zero of these shifts is unsure by about that much, and those from the blank were mostly more negative than the measured ones.", "threshold_shift_of_all_cells_V": {"mean": -1.905, "standard_error": 0.092, "cells": 128, "mean_from_the_stack_with_no_layer": -1.495}, "r2SCAN": {"vacuum_step_hafnia_less_silica_eV": 0.905, "slab_gap_eV": 3.379, "highest_filled_state_shares": {"O": 0.95, "Si": 0.0, "Hf": 0.05, "Ba": 0.0}, "lowest_empty_state_shares": {"O": 0.67, "Si": 0.18, "Hf": 0.0, "Ba": 0.15}, "threshold_shift_V": -2.258, "largest_force_left_eV_per_angstrom": 0.067, "dopants": {"Ba": {"effective_coordination_number": 5.2, "oxygen_bond_angstrom": 2.66, "share_of_its_oxygens_on_Si": 0.72, "share_of_its_oxygens_on_Hf": 0.38}}, "Si_O_Si_bridges": 37, "oxygens_on_one_Si": 22, "O_O_bonds": 0}, "structure_from_the_learned_potentials": {"cell_angstrom": [10.5, 10.5, 31.0], "elements": "O O O O Si Si O Si Si Si Si O O Si O O O O Si O O O Si O O O Si Si O Si Si Si Si O O O O Si O O O Si O Si O O O O Si O O O O O O Si Si O Si O O O O O Si O O O O Si O O Hf O O O O O O O O O O O O O O Hf O Hf O Hf O O Hf O O O O O Hf Hf O Hf O O O O O Hf O Hf Hf Hf O Hf O Hf O Hf O O O O O O Hf Hf Hf O Hf O O O Hf Hf Hf O O O O Hf Hf O Ba O Ba O O O Ba Ba Ba Ba O O Ba Ba Ba O O O O O Ba Ba O Ba", "tags": "111001101011111101001001001001000101011101111011100000110100111010100101112111121122211222112212121121212222222112221212121211122212112121121112111111111111111111111111", "positions_angstrom": [[1.508, 3.022, 10.392], [8.662, 8.236, 11.877], [7.309, 5.69, 18.482], [1.158, 9.436, 7.184], [10.282, 9.322, 7.99], [7.184, 7.509, 12.104], [4.43, 3.865, 13.048], [3.871, 9.848, 6.498], [4.086, 3.8, 14.624], [7.702, 5.45, 6.45], [3.735, 0.194, 9.407], [2.278, 0.231, 10.222], [2.474, 3.946, 14.85], [2.27, 7.493, 17.527], [6.141, 8.796, 12.221], [10.262, 4.594, 9.179], [6.388, 6.367, 6.251], [5.167, 0.707, 12.891], [8.786, 3.986, 8.843], [4.925, 8.612, 6.328], [4.097, 6.668, 10.758], [4.45, 1.598, 8.82], [5.206, 7.167, 7.011], [3.182, 0.078, 14.434], [5.641, 7.363, 8.576], [8.546, 9.056, 5.41], [8.132, 4.269, 18.43], [4.771, 2.083, 7.307], [7.656, 3.997, 5.716], [1.263, 4.47, 9.818], [1.164, 9.407, 5.572], [3.706, 4.853, 7.907], [9.131, 0.048, 5.813], [4.935, 4.941, 9.097], [3.899, 6.18, 6.971], [8.077, 3.492, 10.164], [9.299, 10.493, 7.443], [9.255, 1.531, 14.075], [10.214, 2.346, 13.059], [9.957, 1.167, 15.5], [9.624, 7.906, 7.53], [2.6, 6.836, 11.34], [2.655, 7.126, 12.903], [9.638, 9.145, 12.858], [4.707, 10.099, 10.522], [0.422, 7.996, 5.164], [4.574, 2.239, 15.085], [6.679, 6.549, 10.817], [5.382, 6.397, 9.835], [3.931, 3.467, 7.075], [6.352, 2.299, 7.174], [4.395, 0.877, 6.264], [0.125, 0.099, 5.107], [2.744, 9.601, 5.314], [0.486, 9.739, 11.987], [4.677, 0.695, 14.501], [9.46, 7.758, 5.894], [2.008, 8.093, 10.472], [7.792, 2.586, 6.521], [8.871, 6.288, 5.674], [7.086, 6.668, 13.448], [7.011, 0.694, 11.042], [1.568, 5.586, 11.039], [8.246, 1.367, 5.531], [5.867, 10.319, 11.68], [8.867, 2.793, 7.732], [10.183, 8.308, 14.08], [2.251, 5.004, 8.605], [7.91, 5.144, 8.055], [1.265, 9.483, 10.589], [3.472, 9.816, 8.086], [0.004, 9.551, 9.552], [1.948, 2.284, 20.356], [5.914, 7.594, 20.166], [1.428, 9.398, 25.89], [8.44, 7.604, 20.337], [3.776, 7.64, 16.938], [7.847, 2.256, 14.351], [8.391, 5.832, 22.222], [6.67, 5.9, 25.893], [1.9, 8.961, 18.244], [3.34, 4.292, 20.202], [1.742, 7.648, 24.074], [9.485, 9.403, 25.841], [9.482, 5.907, 25.848], [3.109, 5.877, 22.234], [0.413, 2.363, 21.948], [5.522, 0.65, 25.462], [4.272, 4.158, 23.88], [8.114, 5.904, 24.371], [5.673, 9.424, 21.873], [4.531, 7.69, 21.769], [4.272, 0.651, 23.875], [6.998, 4.152, 24.077], [7.077, 5.994, 20.668], [6.997, 0.652, 24.077], [5.627, 5.946, 22.095], [4.228, 5.91, 25.838], [3.165, 7.629, 20.311], [0.713, 0.581, 20.181], [5.526, 4.152, 25.465], [4.547, 0.598, 21.758], [6.996, 7.652, 24.08], [4.545, 4.147, 21.793], [1.745, 0.65, 24.073], [9.524, 0.652, 23.887], [9.484, 2.402, 25.842], [6.671, 9.402, 25.893], [1.743, 4.154, 24.068], [2.86, 9.4, 24.357], [4.229, 9.403, 25.83], [9.812, 0.621, 21.735], [1.832, 9.306, 20.503], [0.28, 0.65, 25.468], [9.524, 4.154, 23.888], [5.522, 7.651, 25.466], [7.591, 9.317, 18.373], [0.28, 4.151, 25.469], [0.413, 5.835, 21.981], [0.278, 7.649, 25.472], [0.427, 9.357, 22.002], [1.426, 5.897, 25.891], [8.4, 9.401, 22.171], [1.427, 2.404, 25.884], [6.049, 4.202, 20.348], [3.143, 2.393, 22.114], [7.083, 2.336, 20.51], [2.863, 5.902, 24.36], [8.112, 9.402, 24.369], [4.23, 2.403, 25.829], [9.879, 4.079, 21.735], [6.671, 2.402, 25.889], [5.89, 0.69, 19.987], [3.111, 9.363, 22.238], [8.114, 2.402, 24.368], [9.805, 7.627, 21.812], [2.861, 2.403, 24.355], [5.658, 2.329, 21.965], [0.804, 4.078, 20.11], [9.525, 7.649, 23.887], [3.223, 0.424, 20.267], [1.905, 5.869, 20.529], [7.195, 9.411, 20.328], [4.272, 7.65, 23.877], [4.118, 0.147, 17.943], [1.165, 7.284, 16.32], [4.692, 7.729, 14.533], [9.149, 4.445, 17.196], [8.934, 0.05, 13.279], [0.594, 7.584, 20.179], [0.813, 5.987, 14.099], [1.15, 9.831, 15.62], [2.198, 2.16, 12.663], [5.813, 3.082, 11.104], [4.936, 4.848, 15.536], [8.416, 0.714, 20.274], [9.361, 7.511, 18.027], [1.137, 3.736, 17.169], [7.67, 0.813, 16.847], [2.442, 2.171, 18.408], [2.11, 6.093, 18.391], [7.24, 2.904, 18.332], [8.361, 2.506, 22.158], [5.602, 10.32, 15.472], [9.406, 1.414, 10.696], [4.693, 5.339, 18.151], [8.638, 4.17, 20.024], [7.401, 4.574, 14.964]]}, "structure_after_r2SCAN": {"cell_angstrom": [10.5, 10.5, 31.0], "elements": "O O O O Si Si O Si Si Si Si O O Si O O O O Si O O O Si O O O Si Si O Si Si Si Si O O O O Si O O O Si O Si O O O O Si O O O O O O Si Si O Si O O O O O Si O O O O Si O O Hf O O O O O O O O O O O O O O Hf O Hf O Hf O O Hf O O O O O Hf Hf O Hf O O O O O Hf O Hf Hf Hf O Hf O Hf O Hf O O O O O O Hf Hf Hf O Hf O O O Hf Hf Hf O O O O Hf Hf O Ba O Ba O O O Ba Ba Ba Ba O O Ba Ba Ba O O O O O Ba Ba O Ba", "tags": "111001101011111101001001001001000101011101111011100000110100111010100101112111121122211222112212121121212222222112221212121211122212112121121112111111111111111111111111", "positions_angstrom": [[1.414, 2.958, 10.316], [8.717, 8.089, 11.762], [7.092, 4.844, 18.142], [1.158, 9.436, 7.184], [10.282, 9.322, 7.99], [7.245, 7.38, 12.046], [4.244, 3.686, 12.832], [3.871, 9.848, 6.498], [4.008, 3.622, 14.432], [7.702, 5.45, 6.45], [3.766, 0.163, 9.409], [2.325, 0.179, 10.242], [2.404, 3.718, 14.704], [1.988, 6.847, 17.255], [6.202, 8.669, 12.152], [10.251, 4.629, 9.132], [6.388, 6.367, 6.251], [5.013, 0.482, 12.808], [8.786, 3.986, 8.843], [4.925, 8.612, 6.328], [4.111, 6.612, 10.744], [4.45, 1.598, 8.82], [5.206, 7.167, 7.011], [2.977, 0.046, 14.408], [5.641, 7.363, 8.576], [8.546, 9.056, 5.41], [7.983, 3.467, 18.163], [4.771, 2.083, 7.307], [7.656, 3.997, 5.716], [1.238, 4.433, 9.783], [1.164, 9.407, 5.572], [3.706, 4.853, 7.907], [9.131, 0.048, 5.813], [4.946, 4.918, 9.056], [3.899, 6.18, 6.971], [8.097, 3.47, 10.163], [9.299, 10.493, 7.443], [9.17, 1.332, 14.016], [10.054, 2.29, 13.042], [9.944, 0.9, 15.373], [9.624, 7.906, 7.53], [2.596, 6.777, 11.297], [2.605, 7.051, 12.854], [9.659, 9.003, 12.779], [4.771, 9.966, 10.416], [0.422, 7.996, 5.164], [4.569, 2.099, 14.897], [6.708, 6.443, 10.756], [5.393, 6.358, 9.815], [3.931, 3.467, 7.075], [6.352, 2.299, 7.174], [4.395, 0.877, 6.264], [0.125, 0.099, 5.107], [2.744, 9.601, 5.314], [0.53, 9.636, 11.966], [4.524, 0.516, 14.422], [9.46, 7.758, 5.894], [2.031, 8.027, 10.39], [7.792, 2.586, 6.521], [8.871, 6.288, 5.674], [7.154, 6.498, 13.365], [6.973, 0.637, 11.052], [1.56, 5.531, 10.999], [8.246, 1.367, 5.531], [5.858, 10.189, 11.648], [8.867, 2.793, 7.732], [10.145, 8.156, 14.006], [2.251, 5.004, 8.605], [7.91, 5.144, 8.055], [1.306, 9.419, 10.57], [3.472, 9.816, 8.086], [0.038, 9.54, 9.54], [1.686, 1.376, 20.037], [5.684, 6.69, 19.838], [1.21, 8.513, 25.578], [8.21, 6.742, 20.04], [3.478, 7.134, 16.656], [7.708, 1.916, 14.311], [8.192, 4.967, 21.93], [6.453, 5.015, 25.581], [1.631, 8.24, 18.08], [3.152, 3.498, 19.807], [1.525, 6.763, 23.762], [9.268, 8.518, 25.529], [9.264, 5.022, 25.536], [2.894, 4.996, 21.906], [0.198, 1.484, 21.622], [5.305, -0.235, 25.15], [4.055, 3.272, 23.568], [7.897, 5.018, 24.059], [5.457, 8.55, 21.527], [4.317, 6.81, 21.465], [4.055, -0.235, 23.564], [6.781, 3.267, 23.766], [6.881, 5.102, 20.392], [6.78, -0.234, 23.765], [5.421, 5.064, 21.79], [4.011, 5.025, 25.527], [2.972, 6.756, 19.985], [0.458, -0.312, 19.883], [5.309, 3.267, 25.153], [4.335, -0.253, 21.469], [6.779, 6.767, 23.768], [4.31, 3.278, 21.452], [1.528, -0.235, 23.761], [9.307, -0.233, 23.575], [9.267, 1.516, 25.53], [6.454, 8.517, 25.581], [1.526, 3.269, 23.756], [2.643, 8.514, 24.045], [4.012, 8.518, 25.518], [9.568, -0.255, 21.43], [1.609, 8.45, 20.246], [0.062, -0.235, 25.156], [9.306, 3.269, 23.576], [5.305, 6.766, 25.154], [7.292, 8.432, 18.031], [0.063, 3.266, 25.157], [0.218, 4.964, 21.677], [0.06, 6.764, 25.16], [0.198, 8.491, 21.73], [1.209, 5.012, 25.58], [8.173, 8.535, 21.849], [1.21, 1.519, 25.573], [5.845, 3.322, 20.033], [2.926, 1.556, 21.772], [6.865, 1.469, 20.216], [2.646, 5.017, 24.048], [7.895, 8.517, 24.058], [4.012, 1.518, 25.518], [9.69, 3.22, 21.446], [6.454, 1.516, 25.577], [5.667, -0.155, 19.688], [2.912, 8.477, 21.931], [7.897, 1.516, 24.056], [9.587, 6.755, 21.518], [2.644, 1.518, 24.043], [5.449, 1.467, 21.67], [0.602, 3.213, 19.788], [9.308, 6.764, 23.575], [2.986, -0.413, 20.002], [1.688, 5.008, 20.212], [6.966, 8.528, 20.022], [4.054, 6.765, 23.566], [3.993, -0.662, 17.74], [0.859, 6.781, 16.076], [4.698, 7.377, 14.415], [9.049, 3.742, 16.988], [8.91, -0.101, 13.123], [0.377, 6.723, 19.901], [0.697, 5.709, 13.851], [1.073, 9.513, 15.731], [2.064, 1.944, 12.648], [5.795, 2.988, 11.072], [4.888, 4.702, 15.261], [8.192, -0.174, 19.931], [9.179, 6.672, 17.762], [1.011, 3.003, 16.89], [7.651, 0.024, 16.649], [2.078, 1.186, 18.06], [1.852, 5.392, 18.02], [7.182, 2.054, 18.069], [8.157, 1.626, 21.826], [5.411, 10.039, 15.335], [9.362, 1.341, 10.68], [4.496, 4.949, 17.945], [8.447, 3.443, 19.757], [7.343, 4.229, 14.922]]}, "run_times": ["melt and quench of 2 cells with the learned potential PET-MAD, 64 runs (168 atoms): 2,013 to 5,289 s each on 4 vCPUs (AMD EPYC, Intel Xeon).", "r²SCAN relaxation, 127 runs (168 atoms): 137 to 1,746 s each on 16 vCPUs (AMD EPYC, Intel Xeon).", "HSE06 single point, 4 runs (168 atoms): 495 to 1,125 s each on 16 vCPUs (AMD EPYC, Intel Xeon).", "r²SCAN relaxation (168 atoms): 643 s on 16 vCPUs (AMD EPYC)."]}